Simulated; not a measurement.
{"material": "amorphous Al₂O₃", "defect": "Co in place of Al", "method": "These results are calculated by density functional theory, in the hybrid HSE06 unless a key names another functional. The film is modelled by 6 periodic cells, with no surface, which were chosen from 8 for a low energy and a wide gap. First the learned potential PET-MAD-S 1.6 quenched them from the melt at about 60 K/ps, with springs to keep hot anions from pairing. r²SCAN then aged each by keeping whichever of over 100 local disturbances lowered it, and r²SCAN+rVV10 relaxed it to zero stress. Plain r²SCAN then relaxed its atoms once more. Each site is a random Al atom of a cell. The film only relaxes about the defect, and isn't melted or annealed with it, so an impurity that was there during growth may be bonded otherwise. Our plane-wave PAW DFT code relaxed each charge at fixed volume and spin, first in r²SCAN (500 eV) from distorted starts and from the neighbouring charges' structures, and then in HSE06 (450 eV) from the best of those, at the k-point (¼, ¼, ¼), with Γ too for the band edges. Spin–orbit coupling and zero-point motion are left out. Charged cells have Kumagai and Oba's correction, and vertical levels that of Gake et al., both in our own code, with the film's dielectric constants from perturbation theory in r²SCAN, at Γ in one to three of its cells.", "known_error": "In our tests, mostly on vacancies, H and main-group guests in oxides and nitrides, a site's thermodynamic level in HSE06 moved by 0.05 eV in VASP at the same structures (root mean square), by 0.2 in a cell four times as large, and by 0.2 with 60% more starts, which moved a mean of six sites by 0.1. Most hardly moved, and a few by 1 eV or more. Those starts moved HSE06's vertical levels by 0.4 eV, and formation energies in both HSE06 and r²SCAN by 0.2, apart from two sites in Si₃N₄. Where we compared them, HSE06's gaps of such cells lay from about 1.5 eV under measured ones (SiO₂ and AlN) to about 1 over (Nb₂O₅), so whether a level near an edge is in a real film's gap isn't settled.", "check_against_measurements": "In HSE06, eleven vertical levels in amorphous oxides were 0.9 eV from measured absorption, photoemission and detrapping energies (root mean square), which misses our bar of 0.6, though an absorption also has the attraction that these leave out. The error in a change was 1.2 eV, against 2.1 for predicting none. HSE06's thermodynamic levels in two silicate glasses failed against redox potentials in melts: under 80% of pairs were in order, and changes were worse than predicting none. A melt compensates each charge and these cells don't, and the errors follow the defect's charge, by about 1 eV for each unit.", "definitions": "A level is the Fermi level at which two relaxed charges are equal in energy, whatever barrier lies between them. A vertical level keeps the atoms of its first charge, and has no attraction between electron and hole. Each method's edges are its own highest filled and lowest empty levels of the same cell with nothing added. They can be tail states, and they and the film's own traps can lie on the miscoordinated atoms that a fast quench leaves. U is the level at which a charge gains an electron less that at which it loses one. It is given only at sites where every carrier is on or beside the defect, and the spin on the Co changes in both steps with no bond between anions made or broken, so its mean needn't be the difference of the mean levels. A carrier counts as spread if under about half of it lies in a sphere of 15 atoms' volume. So small a cell can't hold a shallow, hydrogen-like state. A state with no unpaired electron is spin-restricted. Each method has its own state of each charge, which is the lowest that it found, except that one with a spread carrier has to be 0.7 eV lower to count, and one with a carrier trapped elsewhere 0.5 eV. Charges that weren't tried can be lower, as the film itself can trap further carriers. A bond is any contact within 0.45 Å of the covalent radii's sum that no third atom bridges at over 80°. Formation energies have the Fermi level at the method's own valence edge, and exchange atoms with fcc Co and fcc Al. They leave out what the glass itself gained, where undoing the defect shows a gain. If the Co held all the change, its formal valence would be the charge plus 3. An atom's spin or share is that in its Voronoi cell.", "charges_tried": ["+1", "0", "−1", "−2"], "site": "4 of 6", "place_angstrom": [0.57, 10.31, 8.27], "bonds_of_the_Al_that_was_there_in_r2scan": "O at 1.77, O at 1.84, O at 1.84, O at 1.88, O at 1.88 Å", "the_host_cells_atoms_by_number_of_bonds_in_r2scan": {"Al": {"4": 21, "5": 19, "6": 4}, "O": {"2": 3, "3": 55, "4": 8}}, "structure_before_relaxing_made_from_the_r2scan_host": {"lattice_angstrom": [[10.424, -0.027, -0.093], [-0.027, 10.313, 0.183], [-0.093, 0.183, 10.787]], "positions_angstrom": {"Al1": [9.85, 7.89, 7.23], "Al2": [8.38, 10.27, 3.46], "Al3": [8.18, 6.14, 5.24], "Al4": [0.93, 5.05, 7.98], "Al5": [5.69, 5.9, 3.45], "Al6": [1.79, 2.8, 6.66], "Al7": [2.08, 7.62, 9.2], "Al8": [0.08, 8.21, 1.06], "Al9": [9.79, 3.28, 1.02], "Al10": [8.71, 2.98, 4.95], "Al11": [10.12, 2.55, 9.22], "Al12": [8.47, 6.77, 2.45], "Al13": [10.08, 0.54, 0.66], "Al14": [3.24, 4.98, 10.33], "Al15": [7.33, 9.26, 1.21], "Al16": [2.07, 2.69, 1.3], "Al17": [3.7, 8.1, 3.71], "Al18": [4.55, 8.71, 7.82], "Al19": [1.11, 3.77, 4.0], "Al20": [7.0, 4.53, 1.14], "Al21": [7.27, 2.22, 7.83], "Al22": [0.56, 6.94, 4.16], "Al23": [3.09, 0.66, 7.78], "Al24": [1.94, 8.87, 6.0], "Al25": [5.42, 0.74, 9.89], "Al26": [2.8, 9.81, 0.2], "Al27": [8.32, 0.25, 6.35], "Al28": [4.83, 7.76, 10.85], "Al29": [5.78, 5.76, 9.36], "Al30": [1.36, 9.85, 2.83], "Al31": [8.49, 5.01, 8.98], "Al32": [4.83, 2.98, 2.82], "Al33": [5.96, 4.3, 5.68], "Al34": [7.58, 2.14, 2.01], "Al35": [8.29, 9.9, 9.42], "Al36": [4.92, 10.07, 2.38], "Al37": [0.58, 5.84, 0.12], "Al38": [6.44, 8.54, 5.09], "Al39": [7.16, 7.53, 7.83], "Al40": [3.32, 6.19, 6.44], "Al41": [2.79, 5.4, 2.52], "Al42": [4.75, 3.17, 8.2], "Al43": [2.83, 1.24, 3.98], "O44": [5.56, 4.17, 3.92], "O45": [1.97, 10.01, 4.57], "O46": [4.52, 1.31, 3.33], "O47": [7.72, 4.46, 5.35], "O48": [6.88, 5.97, 2.14], "O49": [10.33, 3.52, 5.09], "O50": [4.58, 10.24, 8.76], "O51": [5.96, 8.41, 6.79], "O52": [3.22, 9.2, 2.4], "O53": [8.24, 1.85, 3.64], "O54": [3.39, 2.39, 7.51], "O55": [9.81, 0.73, 9.14], "O56": [4.82, 5.53, 5.99], "O57": [9.09, 9.28, 0.43], "O58": [5.7, 8.5, 1.32], "O59": [8.51, 8.28, 8.72], "O60": [3.24, 8.37, 10.4], "O61": [0.69, 3.5, 2.28], "O62": [7.19, 5.14, 10.3], "O63": [3.4, 7.29, 7.88], "O64": [0.7, 7.7, 10.39], "O65": [2.95, 3.34, 10.73], "O66": [8.33, 1.98, 6.3], "O67": [3.35, 9.64, 6.79], "O68": [8.52, 3.22, 8.68], "O69": [0.81, 8.07, 2.81], "O70": [9.85, 5.92, 7.98], "O71": [3.28, 3.71, 2.51], "O72": [7.43, 0.41, 7.87], "O73": [9.67, 6.57, 1.18], "O74": [8.33, 7.39, 6.39], "O75": [7.07, 5.76, 8.03], "O76": [0.75, 3.31, 8.11], "O77": [4.43, 4.73, 8.86], "O78": [4.77, 5.8, 0.14], "O79": [2.07, 4.93, 6.65], "O80": [6.86, 10.19, 10.44], "O81": [9.73, 9.74, 6.96], "O82": [2.08, 0.24, 9.22], "O83": [9.32, 6.28, 3.92], "O84": [8.41, 3.87, 1.92], "O85": [2.13, 5.55, 0.95], "O86": [8.74, 1.76, 0.73], "O87": [8.11, 8.49, 2.66], "O88": [1.13, 9.77, 0.95], "O89": [5.97, 3.09, 6.9], "O90": [7.7, 9.79, 5.05], "O91": [1.84, 5.76, 9.33], "O92": [1.09, 8.53, 7.98], "O93": [2.3, 2.68, 4.87], "O94": [6.9, 0.36, 2.12], "O95": [0.58, 2.12, 0.19], "O96": [2.08, 1.26, 2.37], "O97": [9.89, 4.59, 10.34], "O98": [0.5, 7.74, 5.73], "O99": [5.18, 9.02, 3.98], "O100": [2.96, 7.53, 5.2], "O101": [1.43, 1.04, 6.93], "O102": [5.89, 2.27, 9.2], "O103": [5.72, 7.63, 9.23], "O104": [1.58, 5.5, 3.81], "O105": [10.02, 0.15, 2.51], "O106": [4.37, 0.39, 0.47], "O107": [6.69, 6.85, 4.54], "O108": [6.06, 3.04, 1.57], "O109": [4.11, 6.49, 2.99], "Co110": [0.57, 10.31, 8.27]}}, "gap_in_hse06_ev": 5.44, "gap_in_r2scan_ev": 4.34, "levels": [{"charges": "+1/0", "above_valence_edge_in_hse06_ev": 0.59, "below_conduction_edge_in_hse06_ev": 4.85, "above_valence_edge_in_r2scan_ev": 0.33}, {"charges": "0/−1", "above_valence_edge_in_hse06_ev": 2.37, "below_conduction_edge_in_hse06_ev": 3.07, "above_valence_edge_in_r2scan_ev": 1.96}, {"charges": "−1/−2", "above_valence_edge_in_hse06_ev": 5.36, "below_conduction_edge_in_hse06_ev": 0.08, "above_valence_edge_in_r2scan_ev": 4.17}], "vertical_levels": [{"from_charge": "+1", "to_charge": "0", "above_valence_edge_in_hse06_ev": 1.92, "below_conduction_edge_in_hse06_ev": 3.52}, {"from_charge": "0", "to_charge": "+1", "above_valence_edge_in_hse06_ev": -0.49, "below_conduction_edge_in_hse06_ev": 5.93, "notes_on_hse06": ["Here it lies within the valence band."]}, {"from_charge": "0", "to_charge": "−1", "above_valence_edge_in_hse06_ev": 3.74, "below_conduction_edge_in_hse06_ev": 1.7}, {"from_charge": "−1", "to_charge": "0", "above_valence_edge_in_hse06_ev": 1.04, "below_conduction_edge_in_hse06_ev": 4.4}, {"from_charge": "−2", "to_charge": "−1", "above_valence_edge_in_hse06_ev": 3.38, "below_conduction_edge_in_hse06_ev": 2.06}], "u_by_charge_in_hse06_ev": {"0": 1.78, "−1": 2.99}, "states_in_hse06": [{"charge": "+1", "unpaired_electrons": 3, "carriers": "on or beside the defect", "lowest_of_the_charges_tried_at_fermi_levels": "below 0.59 eV", "formation_energy_in_r2scan_ev": 5.27, "correction_included_in_hse06_ev": 0.31, "bonds_of_the_added_Co": "O at 1.75, O at 1.81, O at 1.87, O at 1.88, O at 1.89 Å", "atoms_with_most_spin": [{"atom": "Co110", "spin": 2.39}, {"atom": "O101", "spin": 0.37, "from_the_added_atom_angstrom": 1.7, "bonds": "Co at 1.75, Al at 1.94, Al at 1.96 Å"}, {"atom": "O55", "spin": 0.12, "from_the_added_atom_angstrom": 1.9, "bonds": "Al at 1.86, Al at 1.89, Co at 1.89, Al at 2.30 Å"}], "other_minima": [{"uncorrected_energy_over_this_in_hse06_ev": 0.31, "unpaired_electrons": 5}, {"uncorrected_energy_over_this_in_hse06_ev": 0.37, "unpaired_electrons": 1}], "unpaired_electrons_tried_in_either_method": [1, 3, 5], "starts": {"HSE06": 3, "r²SCAN": 18}, "largest_force_ev_per_angstrom": 0.025}, {"charge": "0", "unpaired_electrons": 4, "carriers": "on or beside the defect", "lowest_of_the_charges_tried_at_fermi_levels": "above 0.59 eV and below 2.37 eV", "formation_energy_in_r2scan_ev": 5.6, "bonds_of_the_added_Co": "O at 1.77, O at 1.93, O at 1.95, O at 1.98, O at 2.01 Å", "atoms_with_most_spin": [{"atom": "Co110", "spin": 3.15}, {"atom": "O101", "spin": 0.34, "from_the_added_atom_angstrom": 1.8, "bonds": "Co at 1.77, Al at 1.86, Al at 1.96 Å"}, {"atom": "O81", "spin": 0.13, "from_the_added_atom_angstrom": 1.9, "bonds": "Al at 1.71, Al at 1.86, Co at 1.93 Å"}, {"atom": "O92", "spin": 0.12, "from_the_added_atom_angstrom": 2.0, "bonds": "Al at 1.81, Al at 1.89, Co at 1.98, Al at 2.14 Å"}], "other_minima": [{"uncorrected_energy_over_this_in_hse06_ev": 0.01, "unpaired_electrons": 2}], "unpaired_electrons_tried_in_either_method": [0, 2, 4], "starts": {"HSE06": 2, "r²SCAN": 13}, "largest_force_ev_per_angstrom": 0.009}, {"charge": "−1", "unpaired_electrons": 3, "carriers": "on or beside the defect", "lowest_of_the_charges_tried_at_fermi_levels": "above 2.37 eV and below 5.36 eV", "formation_energy_in_r2scan_ev": 7.55, "correction_included_in_hse06_ev": 0.15, "bonds_of_the_added_Co": "O at 1.97, O at 1.97, O at 2.01, O at 2.05, O at 2.08 Å", "atoms_with_most_spin": [{"atom": "Co110", "spin": 2.7}], "other_minima": [{"uncorrected_energy_over_this_in_hse06_ev": 0.59, "unpaired_electrons": 1}], "unpaired_electrons_tried_in_either_method": [1, 3], "starts": {"HSE06": 2, "r²SCAN": 13}, "largest_force_ev_per_angstrom": 0.04, "relaxed_positions_of_atoms_that_moved_over_0.15_angstrom": {"O55": [9.69, 0.81, 9.35], "O82": [2.24, 0.33, 9.33], "O92": [1.15, 8.36, 7.87], "Co110": [0.6, 10.28, 8.44]}}, {"charge": "−2", "unpaired_electrons": 2, "carriers": "on or beside the defect", "lowest_of_the_charges_tried_at_fermi_levels": "above 5.36 eV", "formation_energy_in_r2scan_ev": 11.72, "correction_included_in_hse06_ev": 0.63, "bonds_of_the_added_Co": "O at 1.92, O at 2.05, O at 2.09, O at 2.16, O at 2.20 Å", "atoms_with_most_spin": [{"atom": "Co110", "spin": 1.97}], "other_minima": [{"uncorrected_energy_over_this_in_hse06_ev": 0.51, "unpaired_electrons": 0}], "unpaired_electrons_tried_in_either_method": [0, 2, 4], "starts": {"HSE06": 3, "r²SCAN": 14}, "largest_force_ev_per_angstrom": 0.027, "relaxed_positions_of_atoms_that_moved_over_0.15_angstrom": {"Al11": [10.21, 2.39, 9.07], "Al18": [4.4, 8.76, 7.62], "Al22": [0.81, 7.02, 4.29], "Al24": [1.34, 9.52, 6.25], "O45": [1.79, 10.16, 4.55], "O55": [9.51, 0.76, 9.51], "O57": [9.01, 9.15, 0.5], "O67": [3.16, 9.66, 6.74], "O81": [9.84, 9.76, 6.66], "O82": [2.27, 0.46, 9.39], "O83": [9.44, 6.32, 4.0], "O100": [2.79, 7.36, 4.97], "O103": [5.83, 7.55, 9.3], "Co110": [0.42, 10.51, 8.57]}}]}